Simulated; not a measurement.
{"formula": "Na5MoO4N", "space_group": "Cmcm", "property": "electronic permittivity and Born charges", "method": {"name": "HSE06 perturbation theory, with the ions held, on the structure from r²SCAN", "program": "dft", "known_error": "In our tests of HSE06 on 19 crystals without moments, the electronic permittivity was typically 2% from the measured one, and at worst 35% too low."}, "notes": ["The indices and the reflectance, at normal incidence, hold well below the gap and above the vibrations, and the polarisability is by Clausius and Mossotti's relation. A single permittivity is a mean over directions, and the single index and the reflectance follow from the mean electronic permittivity. The principal indices are listed lowest first, and the birefringence is their spread.", "Tensors have x along a and y in the plane of a and b, and a Born tensor is that of the atom at its site's listed position, with a row for each direction of the field. An element's sites are numbered in the structure's order.", "The remaining notes are on the crystal's structure and ground state.", "The gap in r²SCAN is typically 20 to 30% too narrow, by our tests."], "caution": "Some of these results are doubtful; see the notes after them.", "values": {"electronic_permittivity": 2.96, "refractive_index": 1.72, "principal_refractive_indices": [1.708, 1.724, 1.726], "birefringence": 0.018, "reflectance_below_the_gap": 0.07, "electronic_polarisability_Å3_per_formula_unit": 14.1, "electronic_permittivity_tensor": [[2.98, 0, 0], [0, 2.97, 0], [0, 0, 2.92]], "born_charges_e": [{"site": "Na1", "mean": 1.02, "tensor": [[0.69, 0, 0], [0, 1.13, -0.03], [0, -0.22, 1.23]]}, {"site": "Na2", "mean": 1.13, "tensor": [[1.16, 0, 0], [0, 0.92, 0.13], [0, 0.06, 1.32]]}, {"site": "Na3", "mean": 1.01, "tensor": [[1.16, 0.21, 0], [-0.05, 1.17, 0], [0, 0, 0.69]]}, {"site": "Mo", "mean": 4.1, "tensor": [[4.84, 0, 0], [0, 2.94, 0], [0, 0, 4.51]]}, {"site": "O", "mean": -1.91, "tensor": [[-2.28, 0.5, 0.85], [0.54, -1.24, -0.45], [0.85, -0.52, -2.22]]}, {"site": "N", "mean": -1.74, "tensor": [[-1.05, 0, 0], [0, -3.27, 0], [0, 0, -0.9]]}]}, "structure": {"cell": {"a": 9.766, "b": 5.772, "c": 10.647}, "sites": [["Na", "4a", 0, 0, 0], ["Na", "8e", 0.3095, 0, 0], ["Na", "8g", 0.1883, 0.142, 0.25], ["Mo", "4c", 0, 0.7082, 0.25], ["O", "16h", 0.1376, 0.1958, 0.6274], ["N", "4c", 0, 0.4069, 0.25]], "relaxed_in": "r²SCAN", "starting_structure": "a calculated one from the Materials Project"}, "ground_state": {"method": "r²SCAN", "program": "dft", "energy_above_hull_meV_per_atom": 0, "magnetic_order": "none"}, "notes_on_the_results": {"notes": ["The structure's stability wasn't tested in HSE06. In r²SCAN a vibration at Γ is imaginary, at 40i cm⁻¹."]}, "run_times": {"this_property": ["HSE06 single point (22 atoms, 8 k-points): 11 s on 16 vCPUs (AMD EPYC).", "HSE06 DFPT permittivity and Born charges with their ground state (22 atoms, 8 k-points, further k-points of its own for the field's response): 48 s on 16 vCPUs (AMD EPYC).", "Together these used 16 vCPU-minutes."]}}